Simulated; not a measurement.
{"formula": "FeSe", "space_group": "P4/nmm", "property": "relaxed structure and ground state", "method": {"name": "PBEsol", "program": "dft", "in_general": "The crystal is relaxed with density functional theory in a plane-wave PAW code, using PBEsol, a GGA functional, with spin. DFT starts from a learned potential's guess (PET-MAD or PET-OMat) where that lies near the starting structure, and from the starting structure too where the guess goes far. A few collinear magnetic orders are tried wherever a moment survives, and the relaxation keeps the starting symmetry unless such an order lowers it. All this is at 0 K, for perfectly ordered crystals, without zero-point energy, spin–orbit coupling, a Hubbard U or long-range dispersion forces.", "caveats": ["The ground state's runs didn't search the filling of the open d or f shell, so a state of lower energy, perhaps with a gap, may have been missed."]}, "structure": {"origin_choice": 2, "cell": {"a": 3.598, "c": 5.596}, "sites": [["Fe", "2a", 0.75, 0.25, 0], ["Se", "2c", 0.25, 0.25, 0.2553]], "relaxed_in": "PBEsol", "starting_structure": "a measured one from the Crystallography Open Database", "before_relaxation": {"space_group": "P4/nmm", "origin_choice": 2, "cell": {"a": 3.774, "c": 5.522}, "sites": [["Fe", "2a", 0.75, 0.25, 0], ["Se", "2c", 0.25, 0.25, 0.2653]]}}, "values": {"volume_Å3_per_atom": 18.11, "density_g_per_cm3": 6.18, "formation_energy_eV_per_atom": -0.308, "band_gap_eV": 0.0, "magnetic_order": "antiferromagnetic", "net_spin_moment_μB_per_formula_unit": 0.0, "largest_atomic_spin_moment_μB": 1.14}, "measured": ["Measured at 295 K: a = 3.774 Å and c = 5.522 Å (Greenfield et al., Chemistry of Materials, 2014; COD 4002152). The relaxed volume is 7.9% smaller. In the measured cell, the relaxed fractional coordinates put every atom within 0.06 Å of its measured place."], "notes_on_the_results": {"notes": ["Relaxed FeSe: space group P4/nmm, 4 atoms in the primitive cell, 18.11 Å³ per atom, 6.18 g/cm³", "Neighbours: Fe has 4 Se at 2.30 Å and 4 Fe at 2.54 Å [FeSe₄ tetrahedron, angles 103 to 113°]. Se has 4 Fe at 2.30 Å.", "The strongest bonds, judged by their lengths, form layers, and the shortest contact between those is Se–Se at 3.74 Å.", "DFT ends in this structure both from the starting structure and from a learned potential's guess.", "Formation energy: −0.308 eV per atom, from hcp Fe (space group P6_3/mmc, antiferromagnetic in PBEsol, unlike the real metal; PBEsol puts this form 37 meV per atom lower than bcc Fe) and trigonal Se (space group P3_121).", "Magnetism: antiferromagnetic, with no net moment. Spins are opposed in half of the Fe–Fe pairs at 2.54 Å and in all at 3.60 Å. The spins form alternating (110) layers, 2.5 Å apart. The moments within atomic spheres, whose radii are about 0.4 of each atom's shortest bond and so grow with it, are Fe ±1.14 μB.", "This is the lowest state found from 17 collinear starts. On the structure relaxed from parallel spins, rougher runs with fewer k-points give the states these energies in meV per Fe, by the share of Fe–Fe pairs that are opposed: half at 2.55 Å and half at 5.54 Å (0.9 μB on Fe), −19.5; this order (half at 2.55 Å and none at 5.54 Å), −19.4; half at 2.55 Å and all at 5.54 Å (0.8 μB on Fe), −17.1; no moments, 0. With each relaxed and with the full k-points, this state lies 30 meV per Fe below the state without moments. The order that is lowest in the list ends 0.9 meV per Fe above this one.", "This order strains the crystal by up to 0.8%, which is averaged out in the structure above.", "Band gap (PBEsol): none, so it is a metal. The density of states at the Fermi level, averaged over about 0.1 eV, is 0.33 per eV per atom."]}, "run_times": {"this_calculation": ["PBEsol single point, 24 runs: from 3 s (4 atoms, 500 k-points, light settings) to 18 s (8 atoms, 245 k-points, spin-polarised, light settings) on 4 vCPUs, summing to 3.1 min.", "PBEsol relaxation, 11 runs (4 atoms): from 5 s (192 k-points, spin-polarised, 6 steps) to 20 s (2,916 k-points, 5 steps) on 4 vCPUs (AMD EPYC), summing to 1.9 min.", "PBEsol relaxation, 8 runs (spin-polarised): from 10 s (8 atoms, 256 k-points, 6 steps) to 42 s (8 atoms, 1,568 k-points, 4 steps) on 16 vCPUs, summing to 3.0 min.", "PBEsol single point with band energies (8 atoms, 1,568 k-points, bands at 270 k-points, spin-polarised): 29 s on 16 vCPUs (Intel Xeon).", "Together these used 77 vCPU-minutes."]}}